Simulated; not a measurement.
{"formula": "LaRh3B", "space_group": "Pm-3m", "property": "phonon spectrum", "method": {"name": "harmonic phonons by finite displacements in r²SCAN", "program": "The DFT code for the forces and phonopy 4.13 for the interpolation, with our own scripts for the force constants and sums", "known_error": "In our tests on crystals that r²SCAN makes magnetic metals, the highest optical frequency at Γ, without any longitudinal shift, was typically 4% from the measured one and at worst 19% (12 crystals), but it gave a stable ferromagnet (hcp Co) a large imaginary mode in two programs."}, "notes": ["The force constants are from frozen waves at 5 distinct wavevectors, on a superlattice that is at least 12 Å across.", "The electrons are smeared by 0.15 eV, which weakens any anomaly that comes from the Fermi surface.", "The sums over the modes are given whether or not the crystal survives to each temperature, and leave out anharmonicity, thermal expansion, the electrons' part and the spins' part.", "The k-points can move a metal's low modes far: in our tests a denser mesh raised one by half in one metal, and made a large imaginary one real in another.", "The spectrum is that of this magnetic state, and weak moments that the real metal lacks could hide an instability.", "An instability that the Fermi surface causes between the calculated wavevectors could be missed, as could a weak one to a uniform strain.", "The Debye temperature is that of a Debye spectrum with the same mean frequency, and can lie far from the usual one, which rests on the sound waves.", "The dispersion's lines are in the reciprocal axes of the conventional cell, and run from Γ up to the wave that doubles the primitive cell. A point with * is interpolated, which is least sure for the lowest branches, and can make a real mode imaginary."], "caution": "The crystal's structure or ground state is in some doubt; see the notes after the results.", "values": {"has_imaginary_modes": false, "highest_frequency_cm-1": 583, "optical_frequencies_at_gamma_cm-1": [91, 91, 91, 136, 136, 136, 150, 150, 150, 450, 450, 450], "frequencies_at_zone_boundary_cm-1": {"X": [76, 76, 84, 84, 124, 124, 137, 138, 145, 145, 147, 181, 452, 452, 582], "R": [78, 78, 78, 127, 127, 127, 149, 149, 154, 154, 154, 234, 580, 580, 580], "M": [94, 94, 98, 112, 116, 122, 122, 138, 146, 154, 154, 216, 452, 582, 582]}, "dispersion_cm-1": {"(ζ, 0, 0)": {"ζ = 0": [0, 0, 0, 91, 91, 91, 136, 136, 136, 150, 150, 150, 450, 450, 450], "ζ = 1/8*": [22, 22, 50, 92, 92, 115, 135, 135, 137, 150, 150, 152, 451, 451, 470], "ζ = 1/4*": [43, 43, 90, 93, 93, 130, 130, 137, 148, 148, 148, 159, 452, 452, 518], "ζ = 3/8*": [63, 63, 91, 91, 121, 125, 125, 137, 146, 146, 152, 175, 452, 452, 564], "ζ = 1/2": [76, 76, 84, 84, 124, 124, 137, 138, 145, 145, 147, 181, 452, 452, 582]}, "(ζ, ζ, 0)": {"ζ = 0": [0, 0, 0, 91, 91, 91, 136, 136, 136, 150, 150, 150, 450, 450, 450], "ζ = 1/8*": [31, 38, 66, 93, 112, 119, 133, 133, 136, 149, 152, 152, 451, 469, 473], "ζ = 1/4*": [62, 64, 97, 108, 125, 127, 131, 137, 143, 147, 154, 172, 453, 516, 523], "ζ = 3/8*": [84, 89, 101, 102, 123, 123, 133, 136, 145, 150, 154, 204, 453, 563, 566], "ζ = 1/2": [94, 94, 98, 112, 116, 122, 122, 138, 146, 154, 154, 216, 452, 582, 582]}, "(ζ, ζ, ζ)": {"ζ = 0": [0, 0, 0, 91, 91, 91, 136, 136, 136, 150, 150, 150, 450, 450, 450], "ζ = 1/8*": [43, 43, 78, 112, 112, 122, 132, 132, 136, 151, 151, 151, 469, 469, 475], "ζ = 1/4": [72, 72, 122, 122, 126, 130, 133, 138, 138, 153, 153, 184, 517, 517, 527], "ζ = 3/8*": [80, 80, 100, 123, 123, 129, 147, 147, 148, 154, 154, 221, 562, 562, 567], "ζ = 1/2": [78, 78, 78, 127, 127, 127, 149, 149, 154, 154, 154, 234, 580, 580, 580]}}, "density_of_states": {"bin_width_cm-1": 40, "percent_of_modes": [1, 8, 18, 48, 4, 2, 0, 0, 0, 0, 0, 5, 5, 4, 5]}, "mean_frequency_cm-1": 205, "mean_frequency_by_element_cm-1": {"La": 120, "Rh": 134, "B": 501}, "debye_temperature_of_the_mean_frequency_K": 393, "widest_gap_cm-1": 216, "branch_groups": [{"branches": 12, "range_cm-1": [0, 234], "kinetic_energy_percent": {"Rh": 74, "La": 25}}, {"branches": 3, "range_cm-1": [450, 583], "kinetic_energy_percent": {"B": 95}}], "zero_point_energy_meV_per_atom": 38.1, "vibrational_free_energy_meV_per_atom": {"50 K": 38, "100 K": 34, "200 K": 15, "298 K": -14, "600 K": -144, "1000 K": -375}, "vibrational_entropy_J_per_K_mol_atoms": {"50 K": 3.4, "100 K": 11.5, "200 K": 24.0, "298 K": 32.5, "600 K": 48.9, "1000 K": 61.4}, "isochoric_heat_capacity_J_per_K_mol_atoms": {"50 K": 7.8, "100 K": 15.3, "200 K": 20.3, "298 K": 22.3, "600 K": 24.2, "1000 K": 24.7}, "isochoric_specific_heat_at_298_K_J_per_g_K": 0.244, "mean_on_site_force_constant_N_per_m": {"La": 128, "Rh": 127, "B": 166}, "rms_displacement_along_one_axis_at_298_K_Å": {"La": 0.074, "Rh": 0.076, "B": 0.082}, "rms_displacement_along_one_axis_at_0_K_Å": {"La": 0.034, "Rh": 0.037, "B": 0.06}}, "structure": {"cell": {"a": 4.258}, "sites": [["La", "1a", 0, 0, 0], ["Rh", "3c", 0, 0.5, 0.5], ["B", "1b", 0.5, 0.5, 0.5]], "relaxed_in": "r²SCAN", "starting_structure": "a measured one from the Crystallography Open Database"}, "ground_state": {"method": "r²SCAN", "program": "dft", "energy_above_hull_meV_per_atom": 0, "magnetic_order": "ferromagnetic", "kind_of_order_is_decided_in_this_method": false}, "notes_on_the_results": {"notes": ["The zone's boundary is listed only where a wave doubles the cell. The softest mode there has 51% of its kinetic energy on La and 49% on Rh, and moves the atoms mostly across the wavevector. Rh moves furthest.", "The forces are those of its calculated ferromagnetic order at 0 K.", "The remaining notes are on the crystal's structure and ground state.", "The magnetic order is undecided, since the lowest states are too close to rank with confidence. DFT often gives a metal weak moments that the real one lacks, so this one's may not be real."]}, "run_times": {"this_property": ["r²SCAN single point (5 atoms, 1,024 k-points, spin-polarised): 8 s on 4 vCPUs (AMD EPYC).", "r²SCAN single point, 11 runs (spin-polarised): from 21 s (5 atoms, 1,024 k-points) to 3.7 min (20 atoms, 256 k-points) on 16 vCPUs, summing to 16 min.", "phonopy, phonon spectrum and thermal properties from given force constants (5 atoms): 2 s on 4 vCPUs (AMD EPYC).", "phonopy, phonon density of states from given force constants (5 atoms): 2 s on 4 vCPUs (AMD EPYC).", "phonopy, phonon dispersion from given force constants (5 atoms): 1 s on 4 vCPUs (AMD EPYC).", "Together these used 4.2 vCPU-hours."]}}